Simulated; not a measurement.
{"title": "B(CH₃)₃(g) → B(CH₃)₂* + CH₃*, at two neighbouring top atoms (bare C and bare C) on otherwise H-covered 4H-SiC(000-1)", "sort": "dissociative adsorption", "process": "epitaxy on 4H-SiC from the vapour, or its doping, pretreatment or contamination", "equation": "B(CH₃)₃(g) → B(CH₃)₂* + CH₃*", "surface": "H-covered 4H-SiC(000-1): the face that ends in C. Each dangling bond bears H, except at the reacting site. The site is two neighbouring top atoms (C and C), which are bare. What it costs to uncover a site isn't counted. In the equation, * marks a group on the surface.", "molecules": ["trimethylborane"], "series": [{"series": "dissociative adsorption, as the reaction changes (crystal: 4H-SiC; face: (000-1); cover of the other sites: H; at two neighbouring top atoms (bare C and bare C))", "what_changes": "the reaction", "here": "B(CH₃)₃(g) → B(CH₃)₂* + CH₃*"}, {"series": "dissociative adsorption, as the face changes (reaction: B(CH₃)₃(g) → B(CH₃)₂* + CH₃*; crystal: 4H-SiC; cover of the other sites: H)", "what_changes": "the face", "here": "(000-1), at two neighbouring top atoms (bare C and bare C)"}], "method": {"slab": "The slab has 8 atomic layers, and was built at the bulk's r²SCAN+rVV10 lattice constants. Its lowest two layers are held, as is the underside's ending of H. The top's reconstruction and cover were chosen, and weren't tested against others. For this record DFT relaxed all but the 36 held atoms of the slab's 118 (Si₄₈C₄₈H₂₂), in a periodic cell of 10.65 by 10.65 Å at 120° (0.98 nm²) that is 25 Å high.", "dft": "Plane-wave PAW DFT in our DFT code, with a cutoff of 510 eV (around which the plane waves fade out), a 2×2 mesh of k-points shifted from Γ by 0.5 and 0.5 of a step, Gaussian smearing of 0.02 eV and a dipole correction. Each gas is one molecule in a box, at the same cutoff. Structures were converged on r²SCAN+rVV10's own forces, to 0.03 eV/Å unless a doubt says otherwise, by our optimiser, in which a learned potential only chooses the next point. Each energy is then a single point with a search for lower electronic states, magnetic ones included. The values in HSE06-D3(BJ), rev-vdW-DF2, RPBE and ωB97M-V are such single points on r²SCAN+rVV10's structures, and not those methods' own minima or saddles. RPBE has no dispersion term, so can put a state that dispersion binds, as it does a large adsorbed molecule, far too high.", "search": "Paths were searched with the potential PET-MAD (PET-MAD-S 1.6, learned from r²SCAN without spin), with D3(BJ) added. From 2 choices of reacting atoms it relaxed 331 poses with the bonds half made, tried to climb from 11 of them to saddles, and drove the bonds from 30 other starts, and found 32 paths, repeats included. 3 of the lowest paths were then tried in DFT. A path, or another reaction altogether, may exist.", "zero_point_terms": "They are harmonic, from the vibrations of 20 atoms at and around the reacting bonds, with all the others held. Each is for r²SCAN+rVV10's own states, and needn't suit a method whose value is between others.", "warnings": "The optimiser's points go through the program's interface for dynamics, which can warn of a trajectory's energy whenever the search jumps to an unrelated structure. A real change of electronic state at a given structure shows against its single point, and is then listed as a doubt."}, "known_errors": ["This sort of step missed our check against measurements. Against 3 measured activation energies of hydrides' and HCl's sticking on Si(001) and Ge(001), with zero-point terms added and the lowest of our mechanisms for each, r²SCAN+rVV10 was off by 0.33 eV on average (98% of their mean size), and too low in each. On the same structures the error was 0.26 eV (77%) in HSE06-D3(BJ), 0.21 eV (62%) in rev-vdW-DF2, 0.19 eV (57%) in RPBE. An apparent activation energy of sticking is only a rough measure of the saddle's energy from the gas.", "In 94 random steps of this kind, a second search with two to four times the tries found a path more than 0.1 eV lower, or one with no barrier, in 6, where barriers averaged 1.0 eV. Six slower ones hadn't ended, and neither search can find a mechanism that wasn't among its routes.", "On our structures, mostly of non-metals, VASP's single points repeated 133 of r²SCAN+rVV10's barriers to 0.008 eV on average (1% of their mean size), and 159 reaction energies to 0.012 eV (1%). A finer k-mesh moved such values by under 0.01 eV on average (under 1%), and by 0.17 eV at most.", "Energies are electronic ones, extrapolated to no smearing, with no zero-point, thermal or entropy terms and no spin–orbit coupling. They hold for this slab and coverage, and the slab's size wasn't varied for this case."], "doubts": ["Some of these results are doubtful; see the notes after them."], "reacting_bonds": {"where_the_product's_search_began": "B(CH₃)₂ goes to a surface C atom and CH₃ to the other", "bonds_to_form": ["B119–C6", "C120–C1"], "bonds_to_break": ["B119–C120"]}, "outcome": "No path for this step was found, so the barrier is unknown. One search ended thus: “It reacted in another way first.” The product is the lowest that a separate search with the potential found, relaxed by DFT.", "values": [{"quantity": "barrier", "definition": "No path was found.", "eV": null}, {"quantity": "reaction energy", "definition": "The energy of the surface after the step less that of the reactants apart. It's negative where the step releases energy.", "eV": {"r²SCAN+rVV10": -3.52, "HSE06-D3(BJ)": -3.88, "rev-vdW-DF2": -3.69, "RPBE": -2.34, "ωB97M-V": -4.15}, "agreement": "The slab's 4 methods with dispersion agree on the sign, and span 0.63 eV, or 18% of r²SCAN+rVV10's value. RPBE, without dispersion, has the same sign as r²SCAN+rVV10.", "zero_point_term_to_add_eV": {"r²SCAN+rVV10": 0.17}}], "states": {"about": "All of these are r²SCAN+rVV10's, unless a key names another method. An atom's number is its place in the cell, and a bonded neighbour is any atom within about 1.3 times the sum of the covalent radii, which at a saddle can be a mere contact. Energies count from the surface before the step, with any arriving gas far away. Atoms' moments are Hirshfeld's. A slab's gap and edges are those of the whole thin slab at its k-points, surface states and underside included, so they aren't the material's own. Those points omit Γ, so they can overstate even the slab's gap, and serve only to compare states. Where a molecule has no bound empty level, its LUMO is a state of its box. The dipole is the whole cell's, and is positive where its positive end is on top.", "in_order": [{"state": "the surface before the step", "is": "a minimum", "bonded_neighbours_Å": {"C1": "Si16 1.84, Si23 1.84, Si13 1.84", "C6": "Si16 1.84, Si20 1.84, Si17 1.84"}, "bader_charges_e": {"C1": -2.32, "C6": -2.32}, "moments_muB": {"cell": 2.0, "C1": 0.59, "C6": 0.59, "Si16": 0.11}, "gap_eV": {"r²SCAN+rVV10": 1.25, "HSE06-D3(BJ)": 1.89}, "band_edges_from_the_vacuum_eV": {"r²SCAN+rVV10": {"highest_filled": -4.38, "lowest_empty": -3.13}, "HSE06-D3(BJ)": {"highest_filled": -4.74, "lowest_empty": -2.85}}, "dipole_e_Å": 1.0}, {"state": "the arriving gas", "is": "a molecule of BC₃H₉", "lengths_Å": {"B119–C120": 1.57}, "bonded_neighbours_Å": {"B119": "C128 1.57, C124 1.57, C120 1.57", "C120": "H122 1.09, H123 1.09, H121 1.10, B119 1.57"}, "bader_charges_e": {"B119": 2.08, "C120": -0.67}, "homo_lumo_gap_eV": {"r²SCAN+rVV10": 6.68, "HSE06-D3(BJ)": 7.56}}, {"state": "the surface after the step", "is": "a minimum", "energy_eV": -3.52, "lengths_Å": {"B119–C6": 1.58, "C120–C1": 1.54, "B119–C120": 3.18}, "bonded_neighbours_Å": {"C1": "C120 1.54, Si16 1.89, Si13 1.89, Si23 1.89", "C6": "B119 1.58, Si17 1.90, Si20 1.91, Si16 1.91", "B119": "C6 1.58, C124 1.59, C128 1.59", "C120": "H123 1.10, H122 1.10, H121 1.10, C1 1.54"}, "bader_charges_e": {"C1": -2.13, "C6": -2.81, "B119": 2.02, "C120": 0.03, "sum over the atoms from the gas": 0.6}, "gap_eV": {"r²SCAN+rVV10": 3.23, "HSE06-D3(BJ)": 3.81}, "band_edges_from_the_vacuum_eV": {"r²SCAN+rVV10": {"highest_filled": -4.38, "lowest_empty": -1.15}, "HSE06-D3(BJ)": {"highest_filled": -4.76, "lowest_empty": -0.95}}, "dipole_e_Å": 1.01}]}, "structures": {"about": "Positions in Å of the reacting groups and the atoms that hold them, with the vacuum along +z. The slab is periodic in its plane, so two bonded atoms may be printed a cell apart. The minima and saddles are r²SCAN+rVV10's.", "the surface before the step": "C1 3.55 0.00 15.49; C6 3.55 3.08 15.49; Si13 1.76 0.00 15.05; Si16 4.45 1.54 15.06; Si17 1.76 3.07 15.05; Si20 4.45 4.63 15.05; Si23 4.45 -1.55 15.05", "the surface after the step": "C1 3.55 0.00 15.69; C6 3.54 3.07 15.78; Si13 1.78 0.00 15.04; Si16 4.44 1.55 15.08; Si17 1.78 3.08 15.08; Si20 4.44 4.60 15.08; Si23 4.44 -1.53 15.04; B119 3.58 3.15 17.36; C120 3.53 -0.03 17.24; H121 2.97 0.81 17.66; H122 3.06 -0.94 17.62; H123 4.54 0.02 17.66; C124 4.88 3.12 18.26; H125 5.86 3.07 17.79; H126 4.87 4.00 18.92; H127 4.80 2.27 18.96; C128 2.31 3.37 18.29; H129 2.24 4.45 18.47; H130 1.33 3.06 17.92; H131 2.46 2.93 19.28"}, "notes_on_the_results": {"doubts": ["One of the potential's lowest adsorbed complexes reacted as DFT relaxed it, by this step or another, so there may be a way with no barrier, or a deeper well before the saddle."]}, "run_times": ["relaxations with the learned potential PET-MAD and D3(BJ) (118 atoms): 44 s on 8 vCPUs (AMD EPYC).", "r²SCAN+rVV10 relaxation in our DFT code, with the learned potential PET-MAD choosing the steps, 10 runs (118 to 131 atoms): 58 to 1,053 s each on 16 vCPUs (AMD EPYC, Intel Xeon).", "r²SCAN+rVV10 single point in our DFT code, with a search for lower electronic states, 10 runs (118 to 131 atoms): 113 to 489 s each on 16 vCPUs (AMD EPYC, Intel Xeon).", "search for the step's paths with the learned potential PET-MAD and D3(BJ), 2 runs (131 atoms): 2,698 to 4,903 s each on 16 vCPUs (AMD EPYC).", "r²SCAN+rVV10 relaxation of a molecule in our DFT code, with the learned potential PET-MAD choosing the steps (13 atoms): 23 s on 8 vCPUs (AMD EPYC).", "r²SCAN+rVV10 single point of a molecule in our DFT code, with a search for lower electronic states (13 atoms): 23 s on 8 vCPUs (AMD EPYC).", "r²SCAN+rVV10 search for saddles and their ends in our DFT code, with the learned potential PET-MAD choosing the steps, 2 runs (131 atoms): 6,321 to 12,040 s each on 16 vCPUs (Intel Xeon).", "search for the lowest product with the learned potential PET-MAD and D3(BJ) (131 atoms): 337 s on 16 vCPUs (AMD EPYC).", "rev-vdW-DF2 single point of a molecule in our DFT code, with a search for lower electronic states (13 atoms): 14 s on 8 vCPUs (AMD EPYC).", "RPBE single point of a molecule in our DFT code, with a search for lower electronic states (13 atoms): 8 s on 8 vCPUs (AMD EPYC).", "HSE06-D3(BJ) single point of a molecule in our DFT code, with a search for lower electronic states (13 atoms): 18 s on 8 vCPUs (AMD EPYC).", "ωB97M-V single point of a molecule in our DFT code, with a search for lower electronic states (13 atoms): 80 s on 8 vCPUs (AMD EPYC).", "rev-vdW-DF2 single point in our DFT code, with a search for lower electronic states, 2 runs (118 to 131 atoms): 54 to 137 s each on 16 vCPUs (AMD EPYC).", "RPBE single point in our DFT code, with a search for lower electronic states, 2 runs (118 to 131 atoms): 56 to 194 s each on 16 vCPUs (Intel Xeon).", "HSE06-D3(BJ) single point in our DFT code, with a search for lower electronic states (118 atoms): 16 s on one H200.", "ωB97M-V single point in our DFT code, with a search for lower electronic states (118 atoms): 40 s on one H200.", "HSE06-D3(BJ) single point in our DFT code, with a search for lower electronic states (131 atoms): 16 s on one H100.", "ωB97M-V single point in our DFT code, with a search for lower electronic states (131 atoms): 33 s on one H100.", "r²SCAN+rVV10 force constants by finite differences in our DFT code, 2 runs (118 to 131 atoms): 549 to 1,867 s each on 16 vCPUs (AMD EPYC, Intel Xeon).", "r²SCAN+rVV10 force constants by finite differences in our DFT code (13 atoms): 212 s on 8 vCPUs (AMD EPYC)."]}